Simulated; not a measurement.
{"formula": "CsNpZrTe5", "space_group": "Pmma", "property": "altermagnetism and spin splitting", "method": {"name": "r²SCAN+rVV10", "program": "dft", "known_error": "Its classing of a given order agreed with a second analysis for all 137 antiferromagnets in our tests, so it is as sure as the calculated order and structure."}, "notes": ["These values belong to the calculated collinear order, which may well not be the real one, and another order would have others.", "The values leave out spin–orbit coupling.", "The remaining notes are on the crystal's structure and ground state.", "A partly filled 5f shell has several states in r²SCAN, and a calculation can end in one that is up to 0.1 eV per atom above the lowest, with another gap and another ranking of the magnetic orders. In our tests, r²SCAN's volumes for metals with moments on uranium, plutonium or americium ran from 6% too small to 15% too large.", "The moments on neptunium are the spins alone, without the orbital moment, which opposes the spin and is usually as large or larger. The real moments on neptunium, and their order, may be quite different, and in many such metals they vanish.", "DFT can miss strong correlation in the 5f bands of neptunium, so the real states at the Fermi level may be quite different.", "r²SCAN+rVV10 can give a metal moments that are too large, or that the real one lacks, and can choose the wrong order."], "structure": {"cell": {"a": 6.335, "b": 8.222, "c": 10.829}, "sites": [["Cs", "2e", 0.25, 0, 0.2129], ["Np", "2f", 0.25, 0.5, 0.6632], ["Zr", "2b", 0, 0.5, 0], ["Te", "2f", 0.25, 0.5, 0.2238], ["Te", "4h", 0, 0.2448, 0.5], ["Te", "4k", 0.25, 0.247, 0.8837]], "relaxed_in": "r²SCAN+rVV10", "starting_structure": "a guess, made by putting other elements into another crystal's structure, and relaxing or resizing it with learned potentials"}, "values": {"is_altermagnet": false, "largest_spin_moment_within_a_sphere_μB": 3.65}, "ground_state": {"method": "r²SCAN+rVV10", "program": "dft", "energy_above_hull_meV_per_atom": 18, "magnetic_order": "antiferromagnetic"}, "notes_on_the_results": {"notes": ["In the calculated order, spins are parallel out to 7.95 Å, and opposed in all of the Np–Np pairs at 8.22 Å and in all at 9.49 Å. The real crystal's pattern can be another.", "It isn't an altermagnet, since a translation takes one spin's atoms to the other's, which makes the two spins' bands the same at every k-point. None of the orders that were searched is one."]}}